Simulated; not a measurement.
{"formula": "K2CeAu2Se4", "space_group": "C2/m", "property": "effective masses", "method": {"name": "r²SCAN+rVV10 without spin–orbit coupling or phonons, as the bare bands' conductivity masses, averaged over each edge's carriers at 300 K", "program": "The DFT code and BoltzTraP2 26.3.1"}, "notes": ["A carrier's mass is the harmonic mean over directions.", "The distance to the next band is the least at one k-point, among the states within 0.1 eV of the edge.", "Spin–orbit coupling on its heavy atoms can change the masses markedly.", "Values are capped at 50 mₑ. A heavier mass is only rough, and the interpolation's noise can make it far too light.", "Coordinates of k are in the reciprocal axes of the conventional cell.", "The remaining notes are on the crystal's structure and ground state.", "r²SCAN leaves the 4f electron of trivalent Ce at the Fermi level, which can make an insulator a metal. A partly filled 4f shell has several states in r²SCAN, and a calculation can end in one that is up to 0.1 eV per atom above the lowest.", "The ground state's two gaps alone don't show whether spin–orbit coupling has inverted the bands."], "caution": "Some of these results are doubtful; see the notes after them.", "values": {"electron_mass_mₑ": 20, "electron_masses_by_direction_mₑ": {"along b": 7.0, "at 7° from c": "over 50", "at 7° from the normal to the bc plane": "over 50"}, "electron_density_of_states_mass_mₑ": 27, "effective_density_of_conduction_states_at_300_K_per_cm3": 3.6e+21, "conduction_bottom_at": "zone-boundary point k = (0.5, 0.5, 0)", "distance_to_the_next_conduction_band_eV": 0.0, "hole_mass_mₑ": 1.0, "hole_masses_by_direction_mₑ": {"along b": 0.36, "at 23° from [10−1]": 8.1, "at 13° from [101]": 15}, "hole_density_of_states_mass_mₑ": 2.6, "effective_density_of_valence_states_at_300_K_per_cm3": 1.1e+20, "valence_top_at": "Γ", "distance_to_the_next_valence_band_eV": 0.53}, "structure": {"cell": {"a": 15.108, "b": 4.184, "c": 7.909, "beta": 110.16}, "sites": [["K", "4i", 0.1334, 0, 0.5776], ["Ce", "2a", 0, 0, 0], ["Au", "4i", 0.3232, 0, 0.007], ["Se", "4i", 0.1979, 0, 0.2103], ["Se", "4i", 0.4895, 0, 0.2483]], "relaxed_in": "r²SCAN+rVV10", "starting_structure": "a calculated one from the Alexandria database"}, "ground_state": {"method": "r²SCAN+rVV10", "program": "dft", "energy_above_hull_meV_per_atom": 57, "magnetic_order": "none"}, "notes_on_the_results": {"notes": ["Electrons, whose edge lies at the zone-boundary point k = (0.5, 0.5, 0): 6.98 mₑ along b, 350 at 7° from c and 1200 at 7° from the normal to the bc plane, with a harmonic mean of 20.4. Their density-of-states mass, with all bands and valleys, is 27.5 mₑ. At the edge's own wavevector, the next band lies 0.01 eV higher. Among the states within 0.1 eV of the edge, that vertical distance falls to zero.", "HSE06 puts the conduction bottom near k = (0, 0.5, 0.5), so the electrons' masses may differ from these.", "The gap of these bands, 0.17 eV, is well under HSE06's with spin–orbit coupling, 0.78, so their edges may be other states than the real ones, or have other shapes.", "The conduction band may be cerium's 4f, which r²SCAN misplaces.", "The remaining notes are on the crystal's structure and ground state.", "In r²SCAN+rVV10, a gap as narrow as this crystal's is often half the real one, or less.", "Its Ce comes out tetravalent, with no moment, which is doubtful in a compound without N, O, F or Cl: in our tests Ce was trivalent in all 30 such compounds that had a gap and a measured structure, though most of their formulas ask for that. So the real crystal, if it exists, may have moments on Ce, and then a narrower gap or none, whatever the method's usual error."], "on_the_method": {"known_error": "We have no test on bands as narrow as its electrons', whose masses depend strongly on the functional, and whose real carriers often hop as small polarons."}}, "run_times": {"this_property": ["r²SCAN+rVV10 single point with band energies, 5 runs (9 atoms, 108 k-points): from 5 s (bands at 72 k-points) to 10 s (bands at 320 k-points) on 16 vCPUs (AMD EPYC), summing to 41 s.", "r²SCAN+rVV10 single point with band energies (9 atoms, 108 k-points, bands at 1 k-point): 10 s on 4 vCPUs (AMD EPYC).", "BoltzTraP2, band interpolation and Boltzmann transport (9 atoms, 8 bands, 483 irreducible k-points): 7 s on 4 vCPUs (AMD EPYC).", "Together these used 12 vCPU-minutes."]}}